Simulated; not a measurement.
{"title": "PH₂* → PH* + H*, at the two atoms of one dimer (Ge–PH₂ and Ge–H) on Ge(001)-2×1", "sort": "decomposition of an adsorbed fragment", "process": "epitaxy on Ge from the vapour, or its doping, pretreatment or contamination", "equation": "PH₂* → PH* + H*", "surface": "Ge(001)-2×1: rows of dimers, eight to a cell. It is clean but for the reacting site. The site is the two atoms of one dimer (Ge and Ge), of which the first bears PH₂ and the second H. In the equation, * marks a group on the surface.", "series": [{"series": "decomposition of an adsorbed fragment, as the crystal changes (reaction: PH₂* → PH* + H*; face: (001)-2×1; cover of the other sites: none; site: the two atoms of one dimer; other atom's group: H)", "what_changes": "the crystal", "here": "Ge, at the two atoms of one dimer (Ge–PH₂ and Ge–H)"}, {"series": "decomposition of an adsorbed fragment, as the reaction changes (crystal: Ge; face: (001)-2×1; cover of the other sites: none; site: the two atoms of one dimer; other atom's group: H)", "what_changes": "the reaction", "here": "PH₂* → PH* + H*, at the two atoms of one dimer (Ge–PH₂ and Ge–H)"}, {"series": "decomposition of an adsorbed fragment, as the site changes (reaction: PH₂* → PH* + H*; crystal: Ge; face: (001)-2×1; cover of the other sites: none; other atom's group: H)", "what_changes": "the site", "here": "at the two atoms of one dimer (Ge–PH₂ and Ge–H)"}, {"series": "decomposition of an adsorbed fragment, as the site's atoms change (reaction: PH₂* → PH* + H*; crystal: Ge; face: (001)-2×1; cover of the other sites: none; site: the two atoms of one dimer; other atom's group: H)", "what_changes": "the site's atoms", "here": "at the two atoms of one dimer (Ge–PH₂ and Ge–H)"}, {"series": "decomposition of an adsorbed fragment, as the strain changes (reaction: PH₂* → PH* + H*; crystal: Ge; face: (001)-2×1; cover of the other sites: none; other atom's group: H; at the two atoms of one dimer (Ge–PH₂ and Ge–H))", "what_changes": "the strain", "here": "none"}], "method": {"slab": "The slab has 7 atomic layers, and was built at the bulk's r²SCAN+rVV10 lattice constants. Its lowest two layers are held, as is the underside's ending of H. The top's reconstruction and cover were chosen, and weren't tested against others. For this record DFT relaxed all but the 64 held atoms of the slab's 148 (Ge₁₁₂PH₃₅), in a periodic cell of 16.00 by 16.00 Å at 90° (2.56 nm²) that is 25 Å high.", "dft": "Plane-wave PAW DFT in our DFT code, with a cutoff of 510 eV (around which the plane waves fade out), the single k-point (0.25, 0.25), Gaussian smearing of 0.02 eV and a dipole correction. Structures were converged on r²SCAN+rVV10's own forces, to 0.03 eV/Å unless a doubt says otherwise, by our optimiser, in which a learned potential only chooses the next point. Each energy is then a single point with a search for lower electronic states, magnetic ones included. The values in HSE06-D3(BJ), rev-vdW-DF2 and RPBE are such single points on r²SCAN+rVV10's structures, and not those methods' own minima or saddles. RPBE has no dispersion term, so can put a state that dispersion binds, as it does a large adsorbed molecule, far too high.", "search": "Paths were searched with the potential PET-MAD (PET-MAD-S 1.6, learned from r²SCAN without spin), with D3(BJ) added. From 10 choices of reacting atoms it relaxed 101 poses with the bonds half made, tried to climb from 12 of them to saddles, and drove the bonds from 10 other starts, and found 7 paths, repeats included. The choices were of these sorts: the group's H moves to a surface Ge atom that is two bonds from its site, and its P atom bonds to a surface Ge atom that is bonded to its site; the group's H moves to a surface Ge atom that is two bonds from its site, and its P atom bonds to a surface Ge atom that is two bonds from its site; the group's H moves to a surface Ge atom that is three or more bonds from its site, and its P atom bonds to a surface Ge atom that is bonded to its site; the group's H moves to a surface Ge atom that is three or more bonds from its site, and its P atom bonds to a surface Ge atom that is two bonds from its site. 2 of the lowest paths were then tried in DFT. The record gives one that runs downhill from the gas if there is one, and otherwise the lowest, preferring those without side reactions. Each saddle has a negative curvature in DFT, and was followed down on both sides. A lower path, or another reaction altogether, may exist.", "zero_point_terms": "They are harmonic, from the vibrations of 12 atoms at and around the reacting bonds, with all the others held. Each is for r²SCAN+rVV10's own states, and needn't suit a method whose value is between others.", "warnings": "The optimiser's points go through the program's interface for dynamics, which can warn of a trajectory's energy whenever the search jumps to an unrelated structure. A real change of electronic state at a given structure shows against its single point, and is then listed as a doubt."}, "known_errors": ["This sort of step missed our check against measurements. Against a barrier that we estimated from the measured lifetime of SiH₃ on Si(001) and an assumed prefactor, with zero-point terms added and the lowest of our mechanisms, r²SCAN+rVV10 was 0.34 eV too low (36% of its size). On the same structures the error was 0.34 eV (37%) in HSE06-D3(BJ), 0.53 eV (56%) in rev-vdW-DF2, 0.40 eV (43%) in RPBE.", "In 94 random steps of this kind, a second search with two to four times the tries found a path more than 0.1 eV lower, or one with no barrier, in 6, where barriers averaged 1.0 eV. Six slower ones hadn't ended, and neither search can find a mechanism that wasn't among its routes.", "On our structures, mostly of non-metals, VASP's single points repeated 133 of r²SCAN+rVV10's barriers to 0.008 eV on average (1% of their mean size), and 159 reaction energies to 0.012 eV (1%). A finer k-mesh moved such values by under 0.01 eV on average (under 1%), and by 0.17 eV at most.", "Energies are electronic ones, extrapolated to no smearing, with no zero-point, thermal or entropy terms and no spin–orbit coupling. They hold for this slab and coverage, and the slab's size wasn't varied for this case."], "doubts": ["Some of these results are doubtful; see the notes after them."], "reacting_bonds": {"site_and_mechanism": "the group's H moves to a surface Ge atom that is two bonds from its site, and its P atom bonds to a surface Ge atom that is two bonds from its site", "bonds_to_form": ["H148–Ge7", "P146–Ge15"], "bonds_to_break": ["P146–H148"]}, "outcome": "Two saddles were found on the path.", "values": [{"quantity": "barrier", "definition": "The energy of saddle 1 less that of the surface before the step. It's the path's largest rise from a minimum to a later saddle. The path itself starts 0.33 eV above the latter, and no barrier between those two was calculated.", "eV": {"r²SCAN+rVV10": 1.21, "HSE06-D3(BJ)": 1.38, "rev-vdW-DF2": 1.36, "RPBE": 1.4}, "agreement": "The slab's 3 methods with dispersion span 0.17 eV, or 14% of r²SCAN+rVV10's value.", "zero_point_term_to_add_eV": {"r²SCAN+rVV10": -0.11}}, {"quantity": "reverse barrier", "definition": "The energy of saddle 1 less that of the path's end. It's the largest such rise on the way back from the path's end.", "eV": {"r²SCAN+rVV10": 0.78, "HSE06-D3(BJ)": 0.76, "rev-vdW-DF2": 0.63, "RPBE": 0.62}, "agreement": "The slab's 3 methods with dispersion span 0.15 eV, or 19% of r²SCAN+rVV10's value.", "zero_point_term_to_add_eV": {"r²SCAN+rVV10": -0.09}}, {"quantity": "reaction energy", "definition": "The energy of the path's end less that of the surface before the step. It's negative where the step releases energy. The product is the minimum in which this path ends, and may not be the lowest.", "eV": {"r²SCAN+rVV10": 0.43, "HSE06-D3(BJ)": 0.62, "rev-vdW-DF2": 0.72, "RPBE": 0.78}, "agreement": "The slab's 3 methods with dispersion agree on the sign, and span 0.29 eV, or 67% of r²SCAN+rVV10's value. RPBE, without dispersion, has the same sign as r²SCAN+rVV10.", "zero_point_term_to_add_eV": {"r²SCAN+rVV10": -0.02}}, {"quantity": "reaction energy to the lowest product found", "definition": "The same equation's energy, to the lowest product of a separate search over sites and conformers, which a learned potential proposed and DFT relaxed. No path to that product was calculated. This case's series take this value. Its route or site, before it relaxed: the group's H moves to a surface Ge atom that is three or more bonds from its site, and its P atom bonds to a surface Ge atom that is bonded to its site. In it Ge8 is bonded to H148, Ge24, Ge20 and Ge7; Ge11 is bonded to P146, Ge23 and Ge27; Ge12 is bonded to H145, P146, Ge28 and Ge24; P146 is bonded to H147, Ge11 and Ge12; H148 is bonded to Ge8.", "eV": {"r²SCAN+rVV10": 0.0, "HSE06-D3(BJ)": 0.02, "rev-vdW-DF2": 0.04, "RPBE": 0.18}, "agreement": "The slab's 3 methods with dispersion span 0.04 eV."}], "rate_constants": {"about": "log₁₀ of rates in s⁻¹ over one saddle at one site, by harmonic transition-state theory. Each takes its method's energies, and r²SCAN+rVV10's quantum vibrations of the atoms that the zero-point terms cover, with those under 50 cm⁻¹ raised to that. The spread is that of the methods with dispersion. It isn't the whole error, since tunnelling, other paths, anharmonic motion and the other atoms' entropy are left out. None is given where a barrier is too low for the theory, or from a molecule that the method binds by under 3kT. They haven't been checked against measurements, and aren't rates of growth or etching.", "tables": [{"of": "From the surface before the step over saddle 1.", "rates": [{"celsius": 300, "log10_per_second": {"r²SCAN+rVV10": 2.7, "HSE06-D3(BJ)": 1.2, "rev-vdW-DF2": 1.5, "RPBE": 1.1}, "spread_in_decades": 1.5}, {"celsius": 400, "log10_per_second": {"r²SCAN+rVV10": 4.2, "HSE06-D3(BJ)": 2.9, "rev-vdW-DF2": 3.1, "RPBE": 2.8}, "spread_in_decades": 1.3}, {"celsius": 500, "log10_per_second": {"r²SCAN+rVV10": 5.3, "HSE06-D3(BJ)": 4.2, "rev-vdW-DF2": 4.4, "RPBE": 4.1}, "spread_in_decades": 1.1}]}, {"of": "Backwards from the path's end over saddle 1.", "rates": [{"celsius": 300, "log10_per_second": {"r²SCAN+rVV10": 7.3, "HSE06-D3(BJ)": 7.4, "rev-vdW-DF2": 8.5, "RPBE": 8.7}, "spread_in_decades": 1.2}, {"celsius": 400, "log10_per_second": {"r²SCAN+rVV10": 8.2, "HSE06-D3(BJ)": 8.4, "rev-vdW-DF2": 9.3, "RPBE": 9.4}, "spread_in_decades": 1.1}, {"celsius": 500, "log10_per_second": {"r²SCAN+rVV10": 8.9, "HSE06-D3(BJ)": 9.0, "rev-vdW-DF2": 9.9, "RPBE": 10.0}, "spread_in_decades": 1.0}]}]}, "states": {"about": "All of these are r²SCAN+rVV10's, unless a key names another method. An atom's number is its place in the cell, and a bonded neighbour is any atom within about 1.3 times the sum of the covalent radii, which at a saddle can be a mere contact. Energies count from the surface before the step, with any arriving gas far away. An imaginary wavenumber is from DFT's curvature along a direction that the optimiser's model gave, so its size is a lower limit. Stiff vibrations are the harmonic ones above 1300 cm⁻¹, of the atoms around the reacting bonds alone. Bader's charges are left out where their basins were doubtful, and on a slab with covalent bonds between like atoms, where their signs can mislead. Löwdin's are on another scale, and are too positive by the electrons that their orbitals miss, as their mean shows. Atoms' moments are Hirshfeld's. A slab's gap and edges are those of the whole thin slab at its k-points, surface states and underside included, so they aren't the material's own. Those points omit Γ, so they can overstate even the slab's gap, and serve only to compare states. The dipole is the whole cell's, and is positive where its positive end is on top.", "in_order": [{"state": "the surface before the step", "is": "a minimum", "energy_eV": 0.0, "lengths_Å": {"H148–Ge7": 4.54, "P146–Ge15": 4.55, "P146–H148": 1.42}, "stiff_vibrations_per_cm": [2351, 2363], "bonded_neighbours_Å": {"Ge7": "Ge8 2.51, Ge19 2.53, Ge23 2.53", "Ge15": "Ge16 2.51, Ge31 2.52, Ge27 2.53", "P146": "H147 1.42, H148 1.42, Ge11 2.34", "H148": "P146 1.42"}, "loewdin_charges_e": {"Ge7": -0.09, "Ge15": -0.1, "P146": 0.01, "H148": 0.04, "mean of all atoms": 0.03}, "gap_eV": {"r²SCAN+rVV10": 0.74, "HSE06-D3(BJ)": 1.09}, "band_edges_from_the_vacuum_eV": {"r²SCAN+rVV10": {"highest_filled": -5.15, "lowest_empty": -4.41}, "HSE06-D3(BJ)": {"highest_filled": -5.26, "lowest_empty": -4.16}}, "dipole_e_Å": -0.13}, {"state": "the path's start", "is": "a minimum", "energy_eV": 0.33, "lengths_Å": {"H148–Ge7": 3.72, "P146–Ge15": 4.29, "P146–H148": 1.42}}, {"state": "saddle 1", "is": "a saddle", "energy_eV": 1.21, "lengths_Å": {"H148–Ge7": 1.69, "P146–Ge15": 5.34, "P146–H148": 1.97}, "angles_deg": {"P146–H148–Ge7": 142, "H148–P146–Ge15": 141}, "imaginary_wavenumber_per_cm": 953, "stiff_vibrations_per_cm": [2334], "bonded_neighbours_Å": {"Ge7": "H148 1.69, Ge23 2.45, Ge19 2.49, Ge8 2.51", "Ge15": "Ge16 2.51, Ge31 2.53, Ge27 2.53", "P146": "H147 1.43, Ge11 2.34", "H148": "Ge7 1.69"}, "loewdin_charges_e": {"Ge7": 0.09, "Ge15": -0.09, "P146": 0.01, "H148": -0.01, "mean of all atoms": 0.03}, "moments_muB": {"cell": -2.0, "Ge8": -0.56, "P146": -0.51, "Ge7": -0.23}, "gap_eV": {"r²SCAN+rVV10": 0.59, "HSE06-D3(BJ)": 0.93}, "dipole_e_Å": -0.14}, {"state": "intermediate 1", "is": "a minimum", "energy_eV": 0.71, "lengths_Å": {"H148–Ge7": 1.54, "P146–Ge15": 4.39, "P146–H148": 4.07}}, {"state": "saddle 2", "is": "a saddle", "energy_eV": 0.87, "lengths_Å": {"H148–Ge7": 1.54, "P146–Ge15": 2.75, "P146–H148": 5.51}, "angles_deg": {"P146–H148–Ge7": 92, "H148–P146–Ge15": 140}, "imaginary_wavenumber_per_cm": 23, "stiff_vibrations_per_cm": [2052, 2330], "bonded_neighbours_Å": {"Ge7": "H148 1.54, Ge19 2.46, Ge23 2.46, Ge8 2.51", "Ge15": "Ge27 2.48, Ge16 2.54, Ge31 2.65, P146 2.75", "P146": "H147 1.43, Ge11 2.35, Ge15 2.75", "H148": "Ge7 1.54"}, "loewdin_charges_e": {"Ge7": 0.1, "Ge15": -0.02, "P146": -0.04, "H148": -0.01, "mean of all atoms": 0.03}, "moments_muB": {"cell": 0.0, "Ge8": -0.52, "P146": 0.36, "Ge15": 0.12}, "gap_eV": {"r²SCAN+rVV10": 0.37, "HSE06-D3(BJ)": 0.65}, "dipole_e_Å": -0.15}, {"state": "the path's end", "is": "a minimum", "energy_eV": 0.43, "lengths_Å": {"H148–Ge7": 1.54, "P146–Ge15": 2.46, "P146–H148": 6.04}, "stiff_vibrations_per_cm": [2050, 2320], "bonded_neighbours_Å": {"Ge7": "H148 1.54, Ge19 2.47, Ge23 2.47, Ge8 2.51", "Ge15": "Ge27 2.43, Ge16 2.52, Ge31 2.56, P146 2.46", "P146": "H147 1.43, Ge11 2.46, Ge15 2.46", "H148": "Ge7 1.54"}, "loewdin_charges_e": {"Ge7": 0.1, "Ge15": 0.09, "P146": -0.03, "H148": -0.01, "mean of all atoms": 0.03}, "moments_muB": {"cell": 0.0, "Ge8": -0.53, "Ge16": 0.52}, "gap_eV": {"r²SCAN+rVV10": 0.61, "HSE06-D3(BJ)": 0.94}, "dipole_e_Å": -0.13}]}, "structures": {"about": "Positions in Å of the reacting groups and the atoms that hold them, with the vacuum along +z. The slab is periodic in its plane, so two bonded atoms may be printed a cell apart. The minima and saddles are r²SCAN+rVV10's.", "the path's start": "Ge7 8.82 4.02 15.30; Ge8 11.27 3.97 15.28; Ge11 8.70 8.05 15.33; Ge15 8.57 11.98 15.74; Ge16 10.95 12.05 14.93; Ge19 8.08 2.02 14.10; Ge23 8.10 6.03 14.07; Ge27 8.13 10.10 14.11; Ge31 8.09 13.85 14.13; P146 7.97 8.13 17.55; H147 6.61 7.95 17.19; H148 8.17 6.74 17.76", "saddle 1": "Ge7 8.78 4.17 15.33; Ge8 11.28 4.01 15.33; Ge11 8.72 7.89 15.33; Ge15 8.58 11.98 15.78; Ge16 10.96 12.04 14.95; Ge19 8.04 2.07 14.19; Ge23 8.15 6.02 13.85; Ge27 8.10 10.05 14.21; Ge31 8.08 13.85 14.15; P146 8.09 6.90 17.36; H147 6.73 6.81 16.96; H148 8.31 5.06 16.69", "saddle 2": "Ge7 8.79 3.99 15.38; Ge8 11.30 3.97 15.36; Ge11 8.77 8.17 15.34; Ge15 8.59 11.67 15.71; Ge16 11.01 11.99 14.99; Ge19 8.08 2.01 14.10; Ge23 8.08 6.04 14.20; Ge27 8.16 10.03 13.89; Ge31 8.02 13.81 14.25; P146 8.37 9.43 17.28; H147 6.97 9.52 17.04; H148 8.23 3.94 16.81", "the path's end": "Ge7 8.78 4.03 15.40; Ge8 11.29 3.99 15.37; Ge11 8.77 8.31 15.33; Ge15 8.80 11.64 15.33; Ge16 11.29 11.97 15.33; Ge19 8.08 2.03 14.12; Ge23 8.07 6.10 14.24; Ge27 8.19 9.97 13.67; Ge31 8.03 13.84 14.29; P146 8.23 9.97 17.05; H147 6.85 9.98 16.67; H148 8.24 3.94 16.83"}, "notes_on_the_results": {"doubts": ["In at least one state a bare dimer is flat, with opposed spins, where the clean face's are buckled. ", "The total spin changes between the path's start and saddle 1. The crossing between the spin states wasn't calculated, and may lie higher or slow the step.", "The total spin changes between saddle 1 and intermediate 1. The crossing between the spin states wasn't calculated, and may lie higher or slow the step."]}, "run_times": ["relaxations with the learned potential PET-MAD and D3(BJ) (148 atoms): 51 s on 8 vCPUs (Intel Xeon).", "r²SCAN+rVV10 relaxation in our DFT code, with the learned potential PET-MAD choosing the steps, 11 runs (148 to 150 atoms): 136 to 853 s each on 16 vCPUs (AMD EPYC, Intel Xeon).", "r²SCAN+rVV10 single point in our DFT code, with a search for lower electronic states, 19 runs (148 atoms): 218 to 1,205 s each on 16 vCPUs (AMD EPYC, Intel Xeon).", "search for the step's paths with the learned potential PET-MAD and D3(BJ) (148 atoms): 4,418 s on 16 vCPUs (AMD EPYC).", "r²SCAN+rVV10 search for saddles and their ends in our DFT code, with the learned potential PET-MAD choosing the steps, 2 runs (148 atoms): 5,872 to 20,122 s each on 16 vCPUs (AMD EPYC, Intel Xeon).", "rev-vdW-DF2 single point in our DFT code, with a search for lower electronic states, 2 runs (148 atoms): 233 to 349 s each on 16 vCPUs (AMD EPYC, Intel Xeon).", "RPBE single point in our DFT code, with a search for lower electronic states, 2 runs (148 atoms): 185 to 196 s each on 16 vCPUs (AMD EPYC, Intel Xeon).", "a run of our DFT code that needed more memory, 2 runs (148 atoms): 659 to 751 s each on 16 vCPUs (Intel Xeon, Intel Xeon 6975P-C).", "HSE06-D3(BJ) single point in our DFT code, with a search for lower electronic states, 2 runs (148 atoms): 1,317 to 1,681 s each on 32 vCPUs (AMD EPYC 9755, Intel Xeon).", "rev-vdW-DF2 single points on 3 structures in our DFT code, with a search for lower electronic states (148 atoms): 1,334 s on 16 vCPUs (AMD EPYC).", "RPBE single points on 3 structures in our DFT code, with a search for lower electronic states (148 atoms): 2,205 s on 16 vCPUs (Intel Xeon).", "HSE06-D3(BJ) single points on 3 structures in our DFT code, with a search for lower electronic states (148 atoms): 9,808 s on 32 vCPUs (Intel Xeon).", "r²SCAN+rVV10 force constants by finite differences in our DFT code, 4 runs (148 atoms): 1,813 to 16,823 s each on 16 vCPUs (AMD EPYC, Intel Xeon).", "search for the lowest product with the learned potential PET-MAD and D3(BJ) (148 atoms): 358 s on 16 vCPUs (AMD EPYC)."]}